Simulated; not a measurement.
{"material": "amorphous Si₅₈Al₃₃Sr₉ oxide", "nominal_atomic_percent": {"Al": 12.02, "O": 63.57, "Si": 21.13, "Sr": 3.28}, "how_its_cells_were_made": "The learned potential PET-MAD-S 1.6 cooled 6 melts of about 99 atoms (starting temperature 3900 to 4400 K) at 86 to 97 K/ps, with its pressure corrected to DFT's, to 45% of their starting temperature, and then to 300 K in a few ps. VASP, in r²SCAN+rVV10 without spin, then relaxed each glass's atoms and volume at 0 K. Springs kept the hot anions from pairing. So fast a quench leaves more disorder than a real glass has, and the composition may really crystallise or unmix.", "cell": "Number 6 of 6. One cell's values scatter about the glass's.", "atoms_in_the_cell": {"Al": 12, "O": 63, "Si": 21, "Sr": 3}, "structure": {"method": "A learned potential's quench, last relaxed in r²SCAN+rVV10 by our DFT code.", "cubic_cell_side_angstrom": 10.983, "positions_angstrom": {"Al": [[5.12, 0.08, 6.39], [9.35, 9.36, 2.72], [10.79, 5.87, 4.48], [0.9, 7.72, 9.45], [3.42, 3.93, 0.4], [9.32, 3.96, 2.46], [2.71, 4.64, 4.49], [7.16, 0.94, 10.67], [2.78, 10.94, 7.94], [6.75, 0.55, 2.64], [7.55, 2.1, 6.53], [2.24, 9.57, 5.66]], "O": [[6.0, 4.78, 2.89], [2.1, 10.2, 4.04], [8.55, 7.92, 9.81], [0.2, 1.03, 10.79], [9.34, 8.47, 1.27], [6.1, 2.3, 3.29], [8.51, 1.3, 5.39], [6.47, 3.21, 5.68], [10.73, 4.25, 1.43], [0.08, 9.73, 2.63], [7.77, 7.73, 6.53], [5.14, 7.78, 7.04], [1.4, 6.53, 8.15], [9.43, 4.91, 3.93], [0.63, 6.25, 2.95], [6.35, 9.87, 6.08], [6.52, 1.06, 7.47], [2.27, 2.61, 0.23], [8.53, 6.15, 0.74], [2.53, 10.87, 0.42], [3.54, 5.95, 3.58], [9.16, 2.37, 3.03], [5.99, 10.03, 2.3], [1.61, 3.9, 3.35], [8.94, 4.47, 9.83], [3.62, 10.11, 6.49], [1.71, 1.15, 8.69], [8.84, 8.45, 4.11], [5.66, 6.12, 5.09], [9.76, 9.48, 6.38], [5.57, 0.78, 9.98], [6.41, 8.28, 0.24], [1.93, 8.32, 10.74], [2.22, 5.13, 1.04], [3.38, 5.84, 6.48], [1.86, 7.88, 5.75], [6.43, 5.16, 10.24], [1.3, 1.13, 2.25], [1.25, 5.36, 5.53], [3.35, 9.78, 9.16], [3.99, 3.52, 4.8], [10.79, 0.67, 4.34], [6.84, 1.65, 1.26], [10.58, 2.77, 8.93], [7.74, 3.93, 1.31], [1.22, 10.37, 6.87], [10.79, 6.81, 10.52], [6.66, 9.11, 8.63], [4.15, 1.12, 7.72], [7.86, 10.36, 10.69], [5.63, 3.11, 8.8], [3.83, 4.72, 9.82], [5.02, 1.05, 4.99], [4.91, 3.42, 1.05], [5.62, 5.38, 7.73], [0.03, 8.92, 8.66], [8.44, 10.96, 3.1], [8.46, 3.31, 7.46], [10.18, 0.34, 8.28], [5.42, 7.43, 2.61], [4.04, 8.92, 0.89], [10.03, 6.84, 5.73], [8.16, 2.01, 9.78]], "Si": [[7.35, 8.98, 10.09], [5.43, 1.54, 8.6], [3.03, 9.52, 10.68], [1.88, 6.51, 6.59], [1.08, 4.84, 2.18], [6.51, 8.67, 7.08], [5.53, 8.69, 1.54], [7.85, 4.95, 10.95], [8.96, 3.07, 8.97], [10.75, 9.99, 7.54], [5.29, 2.6, 4.76], [1.61, 1.2, 0.66], [9.12, 8.19, 5.66], [5.16, 6.04, 3.46], [9.27, 1.14, 4.02], [4.93, 6.28, 6.57], [0.21, 1.25, 9.18], [5.3, 4.63, 9.17], [0.87, 10.97, 3.31], [6.23, 3.29, 1.93], [9.39, 7.4, 0.12]], "Sr": [[0.74, 4.61, 10.01], [7.91, 5.21, 5.86], [2.09, 8.04, 2.33]]}}, "density": {"method": "The volume that VASP's r²SCAN+rVV10 gave after the learned potential's quench.", "known_error": "It was 4% from the measured density (root mean square) in 45 oxide glasses and dense films.", "g_per_cm3": 2.74}, "thermal_conductivity": {"method": "Calculated by the harmonic theory of Allen and Feldman, in r²SCAN+rVV10 without spin, by our plane-wave PAW DFT code. That relaxed the cell's atoms again at its volume, to 0.003 eV/Å, and found its force constants by perturbation theory, at 500 eV and Γ. They were interpolated to 4×4×4 wavevectors, with the long-ranged forces of the Born charges. A mode's diffusivity sums its couplings to the others by the heat flux, and we gave that sum's delta function a Gaussian's standard deviation of 1.5 meV, which is four spacings of the lower half of the modes. The modes have Bose–Einstein statistics, and the structure is frozen at every temperature. Anharmonicity, the long free paths of sound waves, any electrons' heat and a film's interfaces are left out.", "known_error": "It usually reads low, and it failed its check on films. For about 55 bulk oxide glasses at room temperature, it gave a median 0.8 of the measured value, and 0.65 to 1.1 for eight in ten. About a quarter of those were measured as diffusivities, which we multiplied by our own heat capacities. For 19 oxide and nitride films the median was 0.8 too, but that range was 0.5 to 1.6, and it predicted the changes between one laboratory's films no better than assuming none. In–Zn and In–Ga–Zn oxides read 0.45 to 0.75, and no oxide of Hf or Zr could be checked. Other temperatures are nearly unchecked, and the cold values can be much lower still, as Si₃N₄'s was at 100 K.", "at_300_k_w_per_m_k": 0.993, "along_x_y_and_z_at_300_k_w_per_m_k": [0.915, 0.98, 1.08], "by_temperature_w_per_m_k": {"100 K": 0.478, "150 K": 0.677, "200 K": 0.818, "250 K": 0.918, "300 K": 0.993, "400 K": 1.09, "500 K": 1.15, "600 K": 1.19}}, "dielectric_response": {"method": "Perturbation theory in r²SCAN+rVV10 by our DFT code, on a shifted 2×2×2 mesh, with the ions' part from the harmonic modes at Γ. One soft mode can dominate that part in a cell.", "known_error": "These weren't themselves checked against measurements. In 356 oxide cells both constants were a median 2% above those of a method in VASP, whose static constant erred by about 25% against measured oxides. That one was 1.6 to 1.8 times too high for five of nine films with much La or Zr, and only 0.4 to 0.6 of the four highest measured constants, those of Nb₂O₅, SrTa₂O₆, LaLuO₃ and a bismuth borate.", "electronic_dielectric_constant": 2.42, "static_dielectric_constant": 5.91, "mean_born_charges_e": {"Al": 2.72, "O": -1.7, "Si": 3.18, "Sr": 2.44}}, "run_times": ["r²SCAN+rVV10 relaxation, perturbation theory with a field and Allen–Feldman sums in our DFT code (99 atoms): 376 s on 16 vCPUs (AMD EPYC)."]}